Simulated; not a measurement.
{"formula": "Na3NpPu3Te8", "space_group": "R-3m", "property": "a calculation that gave no result", "of": {"calculation": "relaxation and ground state"}, "method": {"name": "r²SCAN+rVV10", "program": "dft"}, "structure": {"left_out_as_possibly_compressed": true, "relaxed_in": null, "starting_structure": "a calculated one from the Alexandria database"}, "notes_on_the_results": {"notes": ["The electrons settled in another state when the bands were calculated."]}, "run_times": {"relaxation_and_ground_state": ["The learned potential PET-OMat, first guess at the structure, which DFT may not use (15 atoms): 9 s on 4 vCPUs (Intel Xeon).", "r²SCAN+rVV10 single point (15 atoms, 25 k-points, spin-polarised): 3.5 min on 4 vCPUs (Intel Xeon).", "r²SCAN+rVV10 single point, 10 runs (spin-polarised): from 72 s to 16 min (both of those: 30 atoms, 32 k-points, light settings) on 16 vCPUs (Intel Xeon), summing to 52 min.", "r²SCAN+rVV10 single point, 2 runs (30 atoms, spin-polarised): 23 min (32 k-points, light settings) and 37 min (50 k-points) on 32 vCPUs.", "r²SCAN+rVV10 relaxation, 2 runs (15 atoms, spin-polarised): 11 min (108 k-points, 6 steps) and 11 min (6×6×6 k-mesh, 5 steps) on 16 vCPUs (Intel Xeon).", "r²SCAN+rVV10 relaxation (30 atoms, 50 k-points, spin-polarised, 5 steps): 1.7 h on 32 vCPUs (Intel Xeon).", "r²SCAN+rVV10 single point, with its SCF unconverged (30 atoms, 50 k-points, spin-polarised): 22 min on 16 vCPUs (Intel Xeon).", "r²SCAN+rVV10 relaxation, with its SCF unconverged (30 atoms, 50 k-points, spin-polarised): 35 min on 16 vCPUs (Intel Xeon).", "r²SCAN+rVV10 single point with band energies, with its SCF unconverged, 6 runs (30 atoms, 50 k-points, bands at 92 k-points, spin-polarised): 24 to 62 min each on 16 vCPUs, summing to 3.8 h.", "r²SCAN+rVV10 single point with band energies, 3 runs (30 atoms, 50 k-points, bands at 92 k-points, spin-polarised): 40 to 62 min each on 32 vCPUs (Intel Xeon), summing to 2.6 h.", "Together these used 266 vCPU-hours."]}}